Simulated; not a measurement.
{"formula": "Y2ZrIn", "space_group": "P4/mmm", "property": "electric field gradients and quadrupole couplings", "method": {"name": "r²SCAN", "program": "dft", "known_error": "In our tests on 74 crystals, none a known magnet or with a U, 83 quadrupole couplings lay typically 10% from the measured ones, but small ones can be far off, and in four salts with nearly degenerate d orbitals Fe's Mössbauer splittings were mostly 1.6 to 3 times too large."}, "notes": ["The gradients are for atoms at rest. Vzz is the tensor's principal value of largest size. A coupling is the size of eQVzz/h, for the isotope's tabulated quadrupole moment Q (Stone, IAEA, INDC(NDS)-0833, 2021).", "Spin–orbit coupling is left out, which can move the gradients at and beside In. In our tests it moved some heavy elements' by next to nothing, and Bi's in Bi₂Se₃ by over half.", "The gradients are those of the magnetic state, whose order, uneven filling of the orbitals or slight distortion can give a site a gradient or an asymmetry that the structure's symmetry forbids. Where it makes a site's atoms differ, the largest is given. An NQR line leaves out the hyperfine field of that order, which would split it.", "The remaining notes are on the crystal's structure and ground state.", "r²SCAN can give a metal moments that are too large, or that the real one lacks, and can choose the wrong order."], "caution": "Some of these results are doubtful; see the notes after them.", "structure": {"cell": {"a": 4.781, "c": 4.695}, "sites": [["Y", "2e", 0, 0.5, 0.5], ["Zr", "1a", 0, 0, 0], ["In", "1c", 0.5, 0.5, 0]], "relaxed_in": "r²SCAN", "starting_structure": "a calculated one from the Alexandria database"}, "values": {"sites": {"Y": {"Vzz_1e21_V_per_m2": -2.38, "asymmetry": 0.02}, "Zr": {"Vzz_1e21_V_per_m2": -4.75, "asymmetry": 0.0, "isotope": "91Zr", "quadrupole_coupling_size_MHz": 20.2, "highest_NQR_line_MHz": 6.06}, "In": {"Vzz_1e21_V_per_m2": -2.37, "asymmetry": 0.0, "Vzz_axis": "along c", "isotope": "115In", "quadrupole_coupling_size_MHz": 44.2, "highest_NQR_line_MHz": 7.36}}}, "ground_state": {"method": "r²SCAN", "program": "dft", "energy_above_hull_meV_per_atom": 116, "magnetic_order": "antiferromagnetic"}, "notes_on_the_results": {"notes": ["By Löwdin's projections, In's p orbital along the axis of Vzz holds 0.92 electrons, and the two across it 0.90 each on average. These counts move charge from anions to cations, so they compare only between sites with like neighbours, and to about 0.03 electron. In our tests an imbalance of under 0.2 electron followed the gradient poorly.", "At Y and Zr, a coarser mesh of k-points may change the gradient by up to a quarter, or by 0.04 × 10²¹ V/m² where it is small."]}, "run_times": {"this_property": ["r²SCAN single point with electric field gradients, 2 runs (8 atoms, spin-polarised): 25 s (968 k-points) and 39 s (1,728 k-points) on 16 vCPUs (Intel Xeon).", "r²SCAN single point (8 atoms, 980 k-points, spin-polarised): 22 s on 16 vCPUs (Intel Xeon).", "Together these used 23 vCPU-minutes."]}}